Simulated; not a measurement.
{"formula": "MgAu2F12", "space_group": "P-4m2", "property": "relaxed structure and formation energy", "method": {"name": "r²SCAN+rVV10", "program": "our DFT code", "known_error": "On layered crystals in our tests, it missed measured formation enthalpies by 0.08 eV per atom and volumes by 1.9% on average; but in 131 F-rich crystals, r²SCAN+rVV10, mostly without a U, made every volume smaller than the measured one, by 6% on average. Its competing phases and elements may have used any of our builds. Put on one zero, their energies agreed within 0.13 meV per atom in nine of ten, but about one magnetic run in fifty ended in another state."}, "notes": ["A learned potential took the relaxation's first steps, and DFT finished it. No distortion of lower symmetry was looked for, except any that an order of spins or orbitals brings, so the crystal may be unstable against one.", "The values with spin–orbit coupling rest on a further run, with no atom moved. All the others leave it out. In our tests on six compounds, our DFT code and VASP differed by 0.01 eV per atom on average in the coupling's effect on the formation energy.", "The hull is built from a list of measured and predicted phases of these elements, in the same method. Most of those were relaxed by a learned potential and then loosely by DFT, which in a few left the potential's cell as it was.", "In our tests the cohesive energies of 22 transition metals missed by 0.4 eV per atom on average, and a compound carries its elements' errors in proportion.", "A label such as F1 counts that element's sites, in the structure's order.", "Through its 8 F, Mg shares edges with 4 Au. Through its 6 F, Au shares edges with 2 Mg.", "The formation energy is relative to hcp Mg, fcc Au and F₂ molecules.", "In our tests on compounds of Rh, Ir, Pd, Pt or Au with oxygen or a halogen, the gap in r²SCAN+rVV10 was typically 30 to 50% narrower than HSE06's, which may itself be too wide."], "structure": {"cell": {"a": 5.925, "c": 6.419}, "sites": [["Mg", "1a", 0, 0, 0], ["Au", "2g", 0, 0.5, 0.2173], ["F", "2g", 0, 0.5, 0.5123], ["F", "2g", 0, 0.5, 0.9209], ["F", "8l", 0.2012, 0.2461, 0.205]], "relaxed_in": "r²SCAN+rVV10", "before_relaxation": {"source": "a calculated one from the Materials Project", "space_group": "P-4m2", "cell": {"a": 5.963, "c": 7.036}, "sites": [["Mg", "1a", 0, 0, 0], ["Au", "2g", 0, 0.5, 0.2163], ["F", "2g", 0, 0.5, 0.4911], ["F", "2g", 0, 0.5, 0.9397], ["F", "8l", 0.2043, 0.2418, 0.1994]]}}, "values": {"formation_energy_eV_per_atom": -1.472, "energy_above_hull_meV_per_atom": 141, "cohesive_energy_eV_per_atom": 2.81, "band_gap_eV": 1.95, "gap_is_direct": true, "least_direct_gap_eV": 1.95, "density_g_per_cm3": 4.76, "volume_Å3_per_atom": 15.02, "magnetic_order": "none", "formation_energy_with_spin_orbit_eV_per_atom": -1.506, "band_gap_with_spin_orbit_eV": 1.89, "least_direct_gap_with_spin_orbit_eV": 1.96, "dimensions_of_bonding": 2, "is_polar": false, "nearest_neighbours_Å": {"Au–F": 1.89, "Mg–F": 2.3}, "neighbours": {"Mg": "8 F at 2.30 Å [MgF₈ cube]", "Au": "6 F (1 at 1.89, 1 at 1.90 and 4 at 1.92 Å) [AuF₆ octahedron, angles 77 to 103°]", "F1": "1 Au at 1.89 Å", "F2": "1 Au at 1.90 Å", "F3": "1 Au at 1.92 Å and 1 Mg at 2.30 Å"}, "shortest_distances_of_other_pairs_Å": {"Mg–Au": 3.27}, "lowest_mixture_of_other_formulas": [{"formula": "AuF5", "space_group": "P2_1/c", "share_of_atoms": 0.8, "formation_energy_eV_per_atom": -0.967, "structure_is_by_analogy": true}, {"formula": "MgF2", "space_group": "P4_2/mnm", "share_of_atoms": 0.2, "formation_energy_eV_per_atom": -3.872, "structure_is_from": "the Materials Project"}], "energy_above_that_mixture_meV_per_atom": 76}, "notes_on_the_results": {"notes": ["The strongest bonds, judged by their lengths, form layers, and the shortest contact between those is F–F at 2.62 Å.", "The crystal lies 141 meV per atom above another structure of this formula, one built by analogy with a form of CdAu₂F₁₂, in space group C2/c. That structure has a formation energy of −1.612 eV per atom and 12.5 Å³ per atom, and is listed with 30 atoms in its primitive cell. On its own mesh of k-points, that structure's gap is 2.5 eV in r²SCAN+rVV10.", "The AuF₅ in the mixture lies 11 meV per atom below a measured form, which is in space group Pnma (COD 1510145).", "No moments survive from a start with parallel spins.", "The band gap is direct, at M."]}, "run_times": {"relaxation_and_ground_state": ["The learned potential PET-MAD, first guess at the structure, which DFT may not use (15 atoms): 19 s on 4 vCPUs (AMD EPYC).", "Our DFT code, r²SCAN+rVV10 single point, 2 runs (15 atoms, 36 k-points): 10 s and 14 s (spin-polarised) on 4 vCPUs (Intel Xeon).", "Our DFT code, r²SCAN+rVV10 relaxation (15 atoms, 36 k-points, 9 steps): 22 s on 4 vCPUs (Intel Xeon Platinum 8488C).", "Our DFT code, r²SCAN+rVV10 relaxation (15 atoms, 192 k-points, 2 steps): 3 s on one H100 GPU.", "Our DFT code, r²SCAN+rVV10 single point with band energies, 2 runs (15 atoms, 48 k-points): 10 s (bands at 6 k-points) and 19 s (bands at 54 k-points) on 4 vCPUs (Intel Xeon).", "Our DFT code, r²SCAN+rVV10 single point with band energies (15 atoms, 48 k-points, bands at 21 k-points): 3 s on one H100 GPU.", "Our DFT code, r²SCAN+rVV10+SOC single point with band energies (15 atoms, 36 k-points, bands at 11 k-points): 11 s on 16 vCPUs (Intel Xeon).", "Together these used 9.2 vCPU-minutes and 6 s of an H100."]}}